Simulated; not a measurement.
{"material": "amorphous SiO₂/largely crystalline HfO₂ with an oxide layer of 75% Dy and 25% Sc", "family": "dipole layers between amorphous silica and largely crystalline hafnia", "design": {"dopant": "Sc", "codopant": "Dy", "share": 75}, "added_cations_1e14_per_cm2": {"Dy": 5.44, "Sc": 1.81}, "method": "Learned potentials made this structure. NEP89 quenched the two films, and PET-MAD relaxed them, and then, with every mass set to 25 u, melted the middle of the stack at 5000 K, held it at 3200 K for 4.5 ps, cooled it to 1400 K in 9 ps and then to 100 K, and relaxed it. r²SCAN in our DFT code at 500 eV (PAW, Γ point, dipole correction) then relaxed it for up to 12 steps, towards 0.12 eV/Å. Atoms tagged 0 stayed where the potentials put them, and those tagged 2 moved as one body. The undoped stacks' and crystalline oxides' values were calculated beforehand in our DFT code, with the same PAW files. A threshold shift is the vacuum step of a blank, which is the same stack with a layer of HfO₂, less this stack's. The learned potential is poor for open 4f shells, so it melted Y in place of Dy, and only the DFT relaxation tells the two apart. There Dy is trivalent, with its 4f electrons held in the core, so their levels are left out of the gap.", "check_against_measurements": "This method missed its check: for six elements, differences between mean shifts were 0.32 V off, where 0.25 was allowed and predicting no change gives 0.44. That supports a large change's direction, and not its size. The other quantities are unchecked. Measured with Dy alone, in other stacks: about −0.25 V from a 1 nm cap, of which an unknown share reached the interface (Van Elshocht et al., Journal of Vacuum Science and Technology B 27, 209, 2009). Measured with Sc alone, in other stacks: −0.05 V for a whole film of its oxide, with fixed charge taken out (Adachi et al., ECS Transactions 11(4), 157, 2007).", "limits": "There is no silicon channel, gate metal or fixed charge, and the layer was put at the interface by hand. The potentials have no explicit long-range electrostatics. PET-MAD's energies favour large dipoles more than r²SCAN's do, so it probably exaggerates differences between layers. The slab's free faces can set its gap. The melt's height is fixed by an assumed volume for each oxide, which the added thickness mostly repeats.", "note": "This is one small glass. Its step scatters from glass to glass by 0.6 to 1.2 V, depending on the layer, so only the mean of many is a prediction. A state's shares are as our DFT code divides it among the atoms, and another division would give other shares.", "caution": "Some of these results are doubtful; see the notes after them.", "zero_of_the_shifts": "The blank only adds HfO₂ to HfO₂, which should shift nothing, yet its vacuum step lies 0.26 ± 0.05 V from that of the stack with no layer, for an unknown cause. So the zero of these shifts is unsure by about that much, and those from the blank were mostly more negative than the measured ones.", "threshold_shift_of_all_cells_V": {"mean": -0.432, "standard_error": 0.078, "cells": 127, "mean_from_the_stack_with_no_layer": -0.169}, "r2SCAN": {"vacuum_step_hafnia_less_silica_eV": -2.545, "slab_gap_eV": 3.509, "highest_filled_state_shares": {"Si": 0.04, "O": 0.96, "Hf": 0.0, "Dy": 0.01, "Sc": 0.0}, "lowest_empty_state_shares": {"Si": 0.0, "O": 0.39, "Hf": 0.6, "Dy": 0.0, "Sc": 0.01}, "threshold_shift_V": 0.628, "largest_force_left_eV_per_angstrom": 0.245, "dopants": {"Dy": {"effective_coordination_number": 4.93, "oxygen_bond_angstrom": 2.236, "share_of_its_oxygens_on_Si": 0.48, "share_of_its_oxygens_on_Hf": 0.52}, "Sc": {"effective_coordination_number": 4.71, "oxygen_bond_angstrom": 2.042, "share_of_its_oxygens_on_Si": 0.0, "share_of_its_oxygens_on_Hf": 1.0}}, "Si_O_Si_bridges": 42, "oxygens_on_one_Si": 12, "O_O_bonds": 0}, "structure_from_the_learned_potentials": {"cell_angstrom": [10.5, 10.5, 29.0], "elements": "Si Si O O Si O Si O O O O O Si O O O Si O O O O Si O O Si O O O O O Si O O O O O O Si O O Si O O O Si O O O O O O Si O Si O O O Si O Si Si O Si Si Si Si Si O Si O Si O O O O Hf O Hf O O Hf O O Hf Hf Hf O Hf Hf O Hf O O O O O O O O Hf Hf O O O Hf Hf O Hf O O O O O Hf O O Hf Hf O O O Hf O O O O O Hf O O O Hf Hf O O O O Hf Hf Hf O O O O Dy O Sc O O Dy O O Dy O O O O Sc Dy Dy O O O Dy", "tags": "11101100101010010100111100111001100011101110011100100000011110100000011022212222111112112111122221212221221222112112221111211121112221221121212111111111111111111111", "positions_angstrom": [[9.735, 6.736, 12.335], [0.716, 2.48, 15.561], [9.395, 7.966, 9.789], [8.092, 8.083, 7.665], [0.053, 2.546, 8.962], [8.612, 7.932, 12.305], [3.524, 4.917, 7.69], [3.116, 3.634, 6.746], [1.947, 8.89, 10.152], [4.098, 6.416, 5.199], [5.131, 3.706, 11.769], [0.769, 2.7, 5.769], [1.466, 8.769, 11.716], [2.774, 8.664, 6.168], [2.64, 6.227, 7.331], [7.812, 1.714, 9.51], [5.498, 5.743, 5.831], [0.83, 1.299, 16.677], [1.29, 6.825, 5.243], [4.812, 10.078, 5.763], [4.393, 8.308, 10.12], [5.792, 2.488, 12.732], [1.549, 2.047, 11.661], [3.554, 0.33, 10.776], [6.309, 0.128, 5.957], [5.06, 5.32, 7.337], [5.741, 6.38, 11.991], [5.404, 5.78, 9.778], [3.225, 4.416, 9.18], [6.863, 2.955, 7.4], [2.055, 2.389, 6.726], [5.207, 2.03, 9.167], [1.446, 9.345, 17.897], [10.346, 6.828, 7.584], [1.585, 2.335, 8.284], [8.13, 5.674, 8.678], [0.564, 10.181, 11.98], [7.96, 1.153, 11.021], [6.6, 1.452, 11.818], [6.619, 6.899, 5.775], [0.234, 1.165, 11.353], [10.5, 1.127, 9.728], [9.402, 5.775, 11.093], [3.594, 10.123, 8.198], [2.75, 7.057, 5.938], [9.26, 1.681, 11.864], [7.374, 4.279, 10.793], [6.879, 7.975, 10.251], [6.418, 1.572, 5.198], [9.166, 7.465, 5.343], [8.171, 10.082, 10.896], [3.431, 10.082, 6.591], [10.021, 4.987, 5.832], [7.791, 7.989, 6.057], [2.642, 0.963, 6.227], [6.151, 4.342, 5.223], [6.517, 0.387, 7.542], [5.496, 7.238, 10.538], [0.657, 7.427, 12.022], [3.399, 9.571, 9.773], [5.931, 4.978, 11.099], [9.66, 3.036, 7.753], [8.731, 4.788, 10.043], [9.029, 7.041, 8.504], [10.364, 6.546, 5.973], [6.956, 3.012, 5.767], [6.589, 1.735, 8.427], [8.534, 3.008, 5.37], [9.867, 3.431, 6.178], [7.914, 0.235, 15.368], [8.266, 8.511, 10.831], [7.341, 9.453, 5.504], [5.966, 7.426, 23.796], [8.359, 9.175, 21.789], [3.159, 0.425, 23.744], [6.174, 4.206, 17.351], [5.637, 2.176, 21.985], [9.776, 0.422, 22.274], [5.966, 0.426, 23.797], [3.109, 9.176, 21.787], [0.346, 0.591, 18.502], [0.644, 3.993, 16.333], [4.371, 7.254, 16.415], [3.094, 2.016, 19.693], [0.153, 3.88, 18.377], [7.11, 9.175, 23.374], [9.494, 3.999, 20.136], [8.133, 2.253, 19.712], [4.524, 7.425, 22.27], [6.735, 9.138, 17.828], [2.828, 9.093, 19.635], [9.396, 9.505, 18.082], [1.787, 7.323, 19.453], [5.637, 5.675, 21.984], [3.108, 2.176, 21.787], [0.717, 0.422, 23.8], [3.108, 5.678, 21.788], [3.892, 1.72, 17.89], [8.407, 3.926, 23.748], [8.155, 5.859, 19.538], [1.862, 5.672, 23.375], [5.966, 3.926, 23.798], [0.387, 9.174, 21.987], [1.212, 2.439, 19.187], [7.111, 5.674, 23.375], [1.862, 2.173, 23.375], [1.439, 7.009, 16.499], [7.111, 2.174, 23.375], [0.716, 3.923, 23.803], [3.157, 3.925, 23.743], [7.004, 0.582, 19.578], [4.295, 7.464, 20.065], [8.358, 2.176, 21.79], [0.187, 7.662, 17.983], [4.145, 9.237, 18.09], [3.158, 7.426, 23.746], [9.774, 7.423, 22.275], [4.525, 3.926, 22.27], [4.358, 0.401, 20.137], [7.032, 3.916, 19.267], [7.841, 4.141, 16.237], [3.155, 5.69, 19.744], [0.386, 5.673, 21.988], [2.078, 2.454, 14.708], [9.772, 2.473, 14.843], [9.49, 7.55, 19.945], [0.386, 2.174, 21.99], [5.451, 7.463, 18.216], [3.96, 3.83, 20.202], [1.799, 0.274, 19.925], [0.718, 7.423, 23.799], [1.863, 9.172, 23.374], [9.774, 3.923, 22.276], [1.95, 4.842, 18.434], [8.407, 7.426, 23.749], [8.408, 0.424, 23.747], [9.321, 2.221, 18.111], [8.07, 9.25, 19.675], [4.526, 0.427, 22.272], [7.874, 2.195, 15.402], [5.636, 9.176, 21.984], [9.5, 0.471, 20.166], [8.358, 5.677, 21.79], [9.72, 5.706, 18.14], [2.884, 8.823, 16.164], [6.997, 6.112, 17.784], [8.185, 9.191, 16.417], [6.744, 2.911, 13.957], [4.643, 4.117, 16.037], [2.753, 0.562, 13.015], [2.602, 8.926, 12.842], [6.346, 2.064, 16.966], [3.019, 5.451, 16.55], [6.953, 7.522, 19.853], [9.978, 3.715, 9.958], [9.335, 7.612, 16.341], [4.482, 1.837, 13.36], [5.437, 0.423, 18.3], [3.438, 2.548, 10.127], [4.094, 2.012, 15.619], [4.547, 5.544, 18.293], [3.487, 0.01, 15.125], [9.703, 5.941, 13.7], [9.474, 5.537, 15.688]]}, "structure_after_r2SCAN": {"cell_angstrom": [10.5, 10.5, 29.0], "elements": "Si Si O O Si O Si O O O O O Si O O O Si O O O O Si O O Si O O O O O Si O O O O O O Si O O Si O O O Si O O O O O O Si O Si O O O Si O Si Si O Si Si Si Si Si O Si O Si O O O O Hf O Hf O O Hf O O Hf Hf Hf O Hf Hf O Hf O O O O O O O O Hf Hf O O O Hf Hf O Hf O O O O O Hf O O Hf Hf O O O Hf O O O O O Hf O O O Hf Hf O O O O Hf Hf Hf O O O O Dy O Sc O O Dy O O Dy O O O O Sc Dy Dy O O O Dy", "tags": "11101100101010010100111100111001100011101110011100100000011110100000011022212222111112112111122221212221221222112112221111211121112221221121212111111111111111111111", "positions_angstrom": [[9.775, 6.75, 12.339], [0.313, 3.21, 15.602], [9.38, 7.969, 9.799], [8.092, 8.083, 7.665], [0.054, 2.571, 8.965], [8.668, 7.964, 12.325], [3.524, 4.917, 7.69], [3.116, 3.634, 6.746], [1.957, 8.937, 10.121], [4.098, 6.416, 5.199], [5.03, 3.7, 11.617], [0.769, 2.7, 5.769], [1.464, 8.765, 11.67], [2.774, 8.664, 6.168], [2.64, 6.227, 7.331], [7.771, 1.706, 9.557], [5.498, 5.743, 5.831], [0.449, 1.978, 16.658], [1.29, 6.825, 5.243], [4.812, 10.078, 5.763], [4.388, 8.307, 10.131], [5.702, 2.612, 12.713], [1.532, 2.025, 11.708], [3.619, 0.33, 10.745], [6.309, 0.128, 5.957], [5.06, 5.32, 7.337], [5.696, 6.338, 11.963], [5.43, 5.827, 9.713], [3.232, 4.446, 9.185], [6.863, 2.955, 7.4], [2.055, 2.389, 6.726], [5.192, 2.035, 9.138], [0.912, 9.946, 17.828], [10.346, 6.828, 7.584], [1.585, 2.335, 8.284], [8.13, 5.674, 8.678], [0.548, 10.164, 11.946], [7.914, 1.177, 11.081], [6.582, 1.514, 11.932], [6.619, 6.899, 5.775], [0.205, 1.166, 11.361], [10.498, 1.155, 9.738], [9.316, 5.744, 11.178], [3.594, 10.123, 8.198], [2.75, 7.057, 5.938], [9.247, 1.691, 11.883], [7.328, 4.254, 10.747], [6.876, 8.001, 10.318], [6.418, 1.572, 5.198], [9.166, 7.465, 5.343], [8.133, 10.102, 10.974], [3.431, 10.082, 6.591], [10.021, 4.987, 5.832], [7.791, 7.989, 6.057], [2.642, 0.963, 6.227], [6.151, 4.342, 5.223], [6.517, 0.387, 7.542], [5.499, 7.242, 10.536], [0.69, 7.392, 11.901], [3.423, 9.572, 9.747], [5.89, 4.971, 11.018], [9.66, 3.036, 7.753], [8.708, 4.791, 10.052], [9.029, 7.041, 8.504], [10.364, 6.546, 5.973], [6.956, 3.012, 5.767], [6.589, 1.735, 8.427], [8.534, 3.008, 5.37], [9.867, 3.431, 6.178], [7.464, 0.834, 15.334], [8.275, 8.533, 10.857], [7.341, 9.453, 5.504], [5.389, 8.052, 23.713], [7.782, 9.801, 21.706], [2.582, 1.051, 23.661], [5.702, 4.804, 17.239], [5.06, 2.802, 21.902], [9.198, 1.048, 22.191], [5.389, 1.052, 23.714], [2.532, 9.802, 21.704], [-0.167, 1.212, 18.421], [-0.052, 4.653, 16.378], [3.824, 7.8, 16.338], [2.57, 2.64, 19.594], [-0.38, 4.515, 18.376], [6.533, 9.801, 23.291], [8.938, 4.595, 20.078], [7.592, 2.852, 19.614], [3.947, 8.051, 22.187], [6.197, 9.743, 17.766], [2.302, 9.703, 19.544], [8.862, 10.124, 18.022], [1.262, 7.927, 19.381], [5.06, 6.301, 21.901], [2.531, 2.802, 21.704], [0.14, 1.048, 23.717], [2.531, 6.304, 21.704], [3.405, 2.347, 17.799], [7.83, 4.552, 23.665], [7.587, 6.476, 19.461], [1.285, 6.298, 23.292], [5.389, 4.552, 23.715], [-0.19, 9.8, 21.904], [0.671, 3.051, 19.159], [6.534, 6.3, 23.292], [1.285, 2.799, 23.292], [0.918, 7.554, 16.485], [6.534, 2.8, 23.292], [0.139, 4.549, 23.72], [2.58, 4.551, 23.66], [6.466, 1.188, 19.52], [3.763, 8.079, 19.967], [7.781, 2.802, 21.707], [-0.335, 8.268, 17.938], [3.608, 9.839, 17.981], [2.581, 8.052, 23.663], [9.197, 8.049, 22.192], [3.948, 4.552, 22.187], [3.817, 1.015, 20.048], [6.522, 4.548, 19.195], [7.361, 4.757, 16.122], [2.651, 6.291, 19.629], [-0.191, 6.299, 21.905], [1.784, 3.62, 15.067], [9.457, 2.984, 14.772], [8.943, 8.186, 19.893], [-0.191, 2.8, 21.907], [4.896, 8.041, 18.089], [3.437, 4.444, 20.129], [1.284, 0.89, 19.828], [0.141, 8.049, 23.716], [1.286, 9.798, 23.291], [9.197, 4.549, 22.192], [1.448, 5.41, 18.345], [7.83, 8.052, 23.666], [7.83, 1.05, 23.664], [8.787, 2.83, 17.99], [7.522, 9.852, 19.599], [3.949, 1.053, 22.189], [7.579, 2.778, 15.436], [5.06, 9.802, 21.901], [8.963, 1.118, 20.083], [7.781, 6.303, 21.707], [9.182, 6.347, 18.11], [2.335, 9.343, 16.129], [6.487, 6.744, 17.672], [7.662, 9.785, 16.372], [6.568, 3.341, 13.849], [4.246, 4.706, 15.925], [2.788, 0.551, 12.87], [2.585, 8.923, 12.818], [5.905, 2.66, 16.938], [2.442, 5.875, 16.349], [6.409, 8.125, 19.778], [9.984, 3.745, 9.961], [8.86, 8.258, 16.249], [4.393, 1.984, 13.39], [4.92, 1.026, 18.223], [3.431, 2.568, 10.076], [3.665, 2.594, 15.512], [4.031, 6.113, 18.192], [2.804, 0.605, 15.072], [9.834, 6.089, 13.774], [8.966, 6.192, 15.648]]}, "notes_on_the_results": {"known_limit": "Where our DFT code holds a lanthanide's 4f shell in the core, it uses pslibrary's PAW files with an added f projector. That projector was set by agreement with VASP, so a repeat in VASP isn't wholly independent. "}, "run_times": ["melt and quench of 2 cells with the learned potential PET-MAD, 64 runs (164 atoms): 2,870 to 5,125 s each on 4 vCPUs (AMD EPYC).", "r²SCAN relaxation in our DFT code, 128 runs (164 atoms): 122 to 1,159 s each on 16 vCPUs (AMD EPYC, Intel Xeon).", "HSE06 single point in our DFT code, 4 runs (164 atoms): 461 to 818 s each on 16 vCPUs (AMD EPYC, Intel Xeon)."]}